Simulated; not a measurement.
{"material": "amorphous Si₈₁N₁₂O₇ at 2.475 g/cm³", "family": "covalent amorphous films", "design": {"base": "Si", "second": "O", "second_percent": 7, "third": "N", "third_percent": 12, "fourth": null, "fourth_percent": 0, "packing": 101}, "nominal_atomic_percent": {"N": 12.0, "O": 7.0, "Si": 81.0}, "method": "One cell of this glass, which learned potentials quenched from the melt and DFT then relaxed. One cell's values scatter about the glass's. Springs hindered gas molecules from forming while it was hot, and where there is Si they also hinder any O from bonding to C or H. The density is an input. So fast a quench leaves far more dangling bonds than a real film has, and the composition may really crystallise or unmix. VASP then calculated the cells in r²SCAN+rVV10 at one k-point, without spin. A cell counts as relaxed if no force is over 0.15 eV/Å. A learned potential proposes how the ions follow a strain or a field, and directions in which it slides are pinned. That can leave one cell's modulus a fifth too high. The moduli are Voigt's averages, an upper bound. Neighbours are counted within 0.4 Å of the sum of their covalent radii but not across four-membered rings, and their means are over the atoms other than hydrogen. The mean bond length averages each kind of bond's median, and leaves out bonds to hydrogen. The formation energy is from the elements' crystals and molecules, whose runs had their own cutoff and k-meshes, with no correction. The electrons' responses are plain r²SCAN's. The spectrum is of independent electrons on a finer mesh, with the empty bands raised by HSE06's shift. The index is at 633 nm, from ε∞ in a finite field, with that spectrum's dispersion. A defect's absorption can pull a cell's index below √ε∞.", "check_against_measurements": {"summary": "Against measurements on deposited films, at their measured densities, this method's mean error, and its root-mean-square error in a change, were: Young's modulus 15% high and 31% (9 cases, and 4 with no value); index 31% high and 76% (10 cases, and 7 with no value); dielectric constant κ 4% low and 23% (13 cases, and 1 with no value). Over amorphous materials of all sorts, they were 1% high and 2% for 50 bond lengths, and 1% high and 13% for 53 coordination numbers. The index did no better than predicting no change. No formation energy or thermal conductivity was compared.", "properties": {"Young's modulus": {"bar": "missed, with an error in a change of 31%, against a bar of 22% and 143% for predicting no change", "least_change_taken_as_resolved": "37%"}, "dielectric constant κ": {"bar": "missed, with an error in a change of 23%, against a bar of 15% and 40% for predicting no change", "least_change_taken_as_resolved": "27%"}, "mean bond length": {"bar": "missed, with an error in a change of 2.7% among films, against a bar of 2% and 22% for predicting no change", "least_change_taken_as_resolved": "4%"}, "mean coordination number": {"bar": "missed, with an error in a change of 13% (15% among films), against a bar of 10% and 69% for predicting no change", "least_change_taken_as_resolved": "17%"}}, "failed": {"refractive index": "an error in a change of 76%, against a bar of 3.5% and 18% for predicting no change"}}, "atoms_in_the_cell": {"N": 12, "O": 7, "Si": 81}, "density_g_per_cm3": 2.475, "youngs_modulus_gpa": 129.353, "mean_coordination": 3.78, "mean_bond_length_angstrom": 2.187, "formation_energy_ev_per_atom": -0.271, "pressure_gpa": 0.999, "bulk_modulus_gpa": 85.269, "shear_modulus_gpa": 51.859, "hse06_gap_between_levels_at_gamma_ev": 0.471, "failures": ["It gave no response to a field. Its ε∞ was very uneven or far too large, as a level in the gap can make it, and is left out."], "structure_from_the_learned_potential": {"cubic_cell_side_angstrom": 11.968, "positions_angstrom": {"N": [[0.173, 2.22, 6.054], [10.656, 6.901, 6.825], [8.243, 5.895, 5.965], [6.403, 9.798, 2.751], [0.606, 7.609, 5.015], [10.155, 4.084, 6.868], [0.568, 3.563, 8.487], [3.646, 9.892, 2.835], [8.339, 7.839, 3.845], [8.026, 5.148, 3.189], [10.474, 5.953, 4.15], [0.594, 5.082, 6.103]], "O": [[3.154, 8.127, 11.526], [4.39, 0.557, 10.675], [4.168, 9.926, 9.944], [3.926, 11.83, 8.251], [0.699, 8.143, 0.566], [1.429, 9.868, 10.717], [4.886, 10.058, 0.456]], "Si": [[0.563, 6.708, 9.8], [1.564, 8.326, 11.173], [10.496, 6.42, 10.913], [5.056, 8.419, 6.336], [0.326, 0.913, 10.823], [8.86, 9.525, 10.022], [2.894, 6.052, 1.797], [4.663, 0.68, 4.651], [7.565, 7.894, 8.965], [5.355, 5.019, 4.604], [3.064, 9.667, 6.271], [9.493, 5.674, 7.174], [4.79, 11.381, 9.576], [4.891, 0.978, 2.295], [11.741, 7.799, 7.89], [4.218, 4.744, 0.38], [11.86, 3.726, 6.887], [9.504, 8.455, 0.05], [1.655, 4.6, 9.423], [8.796, 5.956, 9.353], [3.56, 2.164, 6.074], [0.983, 8.299, 3.498], [5.795, 3.04, 1.413], [2.656, 1.635, 2.336], [3.302, 4.166, 4.98], [1.228, 2.188, 0.609], [2.251, 5.635, 6.387], [8.576, 9.189, 4.932], [5.087, 7.3, 4.239], [1.336, 0.24, 3.809], [7.604, 7.307, 0.807], [8.452, 0.987, 10.445], [6.932, 3.822, 3.393], [7.427, 10.818, 3.736], [8.021, 2.168, 4.813], [6.771, 0.321, 5.429], [2.317, 3.977, 2.92], [11.536, 6.335, 5.431], [6.852, 8.109, 2.898], [10.369, 10.749, 4.978], [11.867, 10.372, 3.18], [6.645, 5.381, 6.488], [5.328, 6.722, 7.912], [9.717, 0.854, 3.916], [8.75, 6.211, 4.338], [3.214, 10.825, 4.254], [7.697, 11.233, 7.298], [0.706, 6.888, 1.681], [3.669, 4.988, 8.245], [0.839, 10.92, 9.586], [2.678, 3.41, 11.243], [10.295, 10.342, 1.301], [10.074, 11.368, 7.228], [4.546, 2.187, 10.358], [11.721, 1.98, 4.342], [8.882, 3.398, 0.453], [1.531, 1.08, 6.177], [6.891, 2.636, 11.285], [8.556, 11.795, 1.967], [3.278, 8.155, 3.101], [4.499, 9.005, 11.254], [6.224, 7.559, 10.874], [10.864, 9.838, 8.747], [9.786, 1.402, 8.477], [7.252, 9.019, 6.863], [5.026, 10.521, 2.0], [6.863, 3.493, 7.783], [0.015, 3.405, 2.442], [8.911, 2.83, 6.887], [1.614, 7.907, 6.412], [5.108, 5.626, 10.27], [7.203, 11.255, 9.546], [2.37, 11.361, 7.754], [9.966, 1.762, 1.669], [7.074, 4.462, 9.854], [11.464, 2.651, 9.539], [10.888, 5.528, 2.448], [4.649, 2.818, 8.049], [10.303, 0.278, 11.85], [8.703, 5.381, 1.593], [10.745, 4.074, 11.293]]}}, "structure_relaxed_by_dft": {"cubic_cell_side_angstrom": 11.968, "positions_angstrom": {"N": [[0.171, 2.236, 6.097], [10.678, 6.906, 6.818], [8.255, 5.901, 5.968], [6.427, 9.808, 2.764], [0.66, 7.555, 4.974], [10.167, 4.108, 6.882], [0.583, 3.578, 8.524], [3.655, 9.887, 2.808], [8.353, 7.831, 3.82], [8.003, 5.15, 3.21], [10.483, 5.925, 4.16], [0.635, 5.099, 6.179]], "O": [[3.109, 8.164, 11.614], [4.38, 0.514, 10.667], [4.155, 9.881, 9.953], [3.932, 11.787, 8.238], [0.626, 8.128, 0.551], [1.388, 9.868, 10.724], [4.935, 10.028, 0.451]], "Si": [[0.569, 6.739, 9.753], [1.539, 8.325, 11.179], [10.484, 6.467, 10.857], [5.102, 8.5, 6.153], [0.325, 0.931, 10.824], [8.811, 9.467, 9.966], [2.867, 6.021, 1.78], [4.669, 0.673, 4.634], [7.452, 7.848, 8.934], [5.344, 5.002, 4.614], [3.067, 9.682, 6.218], [9.497, 5.7, 7.187], [4.786, 11.33, 9.574], [4.86, 0.959, 2.296], [11.732, 7.855, 7.867], [4.26, 4.656, 0.478], [11.87, 3.74, 6.93], [9.47, 8.447, 0.013], [1.667, 4.634, 9.435], [8.757, 5.969, 9.351], [3.562, 2.15, 6.073], [0.991, 8.275, 3.463], [5.862, 2.975, 1.441], [2.635, 1.695, 2.338], [3.286, 4.189, 5.06], [1.225, 2.248, 0.587], [2.288, 5.675, 6.511], [8.627, 9.185, 4.897], [5.088, 7.278, 4.152], [1.321, 0.296, 3.807], [7.574, 7.286, 0.782], [8.457, 0.906, 10.476], [6.944, 3.798, 3.437], [7.495, 10.84, 3.71], [8.053, 2.174, 4.824], [6.782, 0.322, 5.407], [2.242, 4.015, 3.02], [11.563, 6.313, 5.432], [6.872, 8.111, 2.858], [10.376, 10.78, 4.958], [11.882, 10.386, 3.165], [6.63, 5.449, 6.491], [5.361, 6.912, 7.805], [9.685, 0.816, 3.86], [8.757, 6.207, 4.341], [3.182, 10.834, 4.207], [7.66, 11.243, 7.284], [0.663, 6.863, 1.645], [3.825, 5.042, 8.394], [0.834, 10.927, 9.594], [2.725, 3.412, 11.233], [10.246, 10.341, 1.291], [10.037, 11.408, 7.224], [4.559, 2.141, 10.344], [11.65, 2.005, 4.403], [8.941, 3.408, 0.472], [1.509, 1.079, 6.197], [6.928, 2.545, 11.297], [8.432, 11.804, 1.823], [3.284, 8.136, 3.029], [4.492, 8.97, 11.272], [6.179, 7.49, 10.871], [10.826, 9.872, 8.735], [9.774, 1.441, 8.496], [7.272, 9.033, 6.791], [5.048, 10.524, 1.993], [6.858, 3.552, 7.773], [11.959, 3.39, 2.48], [8.907, 2.857, 6.895], [1.614, 7.931, 6.396], [5.13, 5.488, 10.426], [7.187, 11.215, 9.532], [2.373, 11.33, 7.757], [9.996, 1.739, 1.678], [7.117, 4.397, 9.901], [11.448, 2.695, 9.584], [10.871, 5.501, 2.443], [4.662, 2.813, 8.042], [10.319, 0.264, 11.857], [8.671, 5.382, 1.605], [10.811, 4.148, 11.369]]}}, "run_times": ["melt and quenches on learned NEPs in LAMMPS, and an anneal on PET-MAD-S 1.6, 6 runs (100 atoms): 3,253 to 10,333 s each on 4 vCPUs (AMD EPYC).", "r²SCAN+rVV10 relaxation in VASP, 6 runs (100 atoms): 411 to 1,949 s each on 16 vCPUs (AMD EPYC, Intel Xeon).", "r²SCAN response to a field in VASP, 4 runs (100 atoms): 2,043 to 3,547 s each on 16 vCPUs (AMD EPYC).", "r²SCAN+rVV10 force constants in VASP, 4 runs (100 atoms): 795 to 885 s each on 16 vCPUs (AMD EPYC, Intel Xeon).", "r²SCAN+rVV10 elastic constants in VASP, 6 runs (100 atoms): 764 to 2,529 s each on 16 vCPUs (AMD EPYC, Intel Xeon).", "HSE06 levels in VASP, 4 runs (100 atoms): 89 to 162 s each on 16 vCPUs (AMD EPYC, Intel Xeon).", "r²SCAN optical spectrum in VASP, 4 runs (100 atoms): 367 to 717 s each on 16 vCPUs (AMD EPYC, Intel Xeon)."]}